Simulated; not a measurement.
{"formula": "YAgGe2", "space_group": "P4/mmm", "property": "electric field gradients and quadrupole couplings", "method": {"name": "r²SCAN", "program": "dft", "known_error": "In our tests on 74 crystals, 83 quadrupole couplings of various elements lay typically 10% from the measured ones, and within 25% four times in five, though small ones can be far off."}, "notes": ["The gradients are for atoms at rest. Vzz is the tensor's principal value of largest size. A coupling is the size of eQVzz/h, for the isotope's tabulated quadrupole moment Q (Stone, IAEA, INDC(NDS)-0833, 2021)."], "caution": "Some of these results are doubtful; see the notes after them.", "values": {"sites": {"Y": {"Vzz_1e21_V_per_m2": -0.55, "asymmetry": 0.0}, "Ag": {"Vzz_1e21_V_per_m2": -0.47, "asymmetry": 0.0}, "Ge": {"Vzz_1e21_V_per_m2": 14.5, "asymmetry": 0.58, "Vzz_axis": "at right angles to c", "isotope": "73Ge", "quadrupole_coupling_size_MHz": 68.6, "highest_NQR_line_MHz": 11.1}}}, "structure": {"cell": {"a": 4.397, "c": 4.099}, "sites": [["Y", "1a", 0, 0, 0], ["Ag", "1c", 0.5, 0.5, 0], ["Ge", "2e", 0, 0.5, 0.5]], "relaxed_in": "r²SCAN", "starting_structure": "a calculated one from the Alexandria database"}, "ground_state": {"method": "r²SCAN", "program": "dft", "energy_above_hull_meV_per_atom": 166, "magnetic_order": "none"}, "notes_on_the_results": {"notes": ["By Löwdin's projections, Ge's p orbital along the axis of Vzz holds 0.79 electrons, and the two across it 1.02 each on average. These counts move charge from anions to cations, so they compare only between sites with like neighbours, and to about 0.03 electron. In our tests such counts followed large changes of a gradient, but not always those of about 10%.", "At Y and Ag, a coarser mesh of k-points may change the gradient by up to a quarter, or by 0.04 × 10²¹ V/m² where it is small."]}, "run_times": {"this_property": ["r²SCAN single point with electric field gradients (4 atoms, 12,312 k-points): 14 s on 16 vCPUs (Intel Xeon).", "r²SCAN single point with electric field gradients (4 atoms, 4,732 k-points): 23 s on 4 vCPUs (Intel Xeon).", "r²SCAN single point (4 atoms, 2,662 k-points): 22 s on 4 vCPUs (Intel Xeon).", "Together these used 6.7 vCPU-minutes."]}}